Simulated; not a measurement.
{"formula": "Y2Fe3Si", "space_group": "P6_3/mmc", "property": "altermagnetism and spin splitting", "method": {"name": "r²SCAN", "program": "dft", "known_error": "Its classing of a given order agreed with a second analysis for all 137 antiferromagnets in our tests, so it is as sure as the calculated order and structure."}, "notes": ["The remaining notes are on the crystal's structure and ground state.", "r²SCAN puts the magnetic metals Cr, Fe and Co too low in energy beside many of their compounds, so one that has been made can seem unstable, most of all where that element is among its competing phases.", "r²SCAN can give a metal moments that are too large, or that the real one lacks, and can choose the wrong order."], "values": {"is_altermagnet": false, "largest_spin_moment_within_a_sphere_μB": 2.56, "best_other_order_less_best_altermagnet_meV_per_magnetic_atom": -302}, "structure": {"cell": {"a": 5.208, "c": 8.479}, "sites": [["Y", "4f", "1/3", "2/3", 0.0615], ["Fe", "6h", 0.8308, 0.6616, 0.25], ["Si", "2a", 0, 0, 0]], "relaxed_in": "r²SCAN", "starting_structure": "a calculated one from the Alexandria database"}, "ground_state": {"method": "r²SCAN", "program": "dft", "energy_above_hull_meV_per_atom": 88, "magnetic_order": "antiferromagnetic"}, "notes_on_the_results": {"notes": ["In the calculated order, spins are parallel out to 2.64 Å, and opposed in half of the Fe–Fe pairs at 4.51 Å and in all at 5.18 Å. The real crystal's pattern can be another.", "It isn't an altermagnet, since an inversion takes one spin's atoms to the other's, which makes the two spins' bands the same at every k-point. Of the orders that were searched, the best altermagnet lies 302 meV per Fe higher. That compares the best order of each sort on the structure and k-points of the search's rougher runs, and so leaves out what each gains by relaxing."]}}